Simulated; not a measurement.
{"formula": "Sr2AuP", "space_group": "R3m", "property": "effective masses", "method": {"name": "r²SCAN+rVV10 without spin–orbit coupling or phonons, as the bare bands' conductivity masses, averaged over each edge's carriers at 300 K", "program": "The DFT code and BoltzTraP2 26.3.1", "known_error": "We have no test on bands as narrow as its holes', whose masses depend strongly on the functional, and whose real carriers often hop as small polarons, while in our tests the electrons' masses of 12 semiconductors were 8% off HSE06's."}, "notes": ["A carrier's mass is the harmonic mean over directions.", "The distance to the next band is the least at one k-point, among the states within 0.1 eV of the edge.", "Spin–orbit coupling on its heavy atoms can change the masses markedly.", "Spin–orbit coupling splits a degenerate valence top, and can make the holes' density-of-states mass lighter.", "Coordinates of k are in the reciprocal axes of the conventional cell."], "caution": "The crystal's structure or ground state is in some doubt; see the notes after the results.", "structure": {"cell": {"a": 4.412, "c": 22.196}, "sites": [["Sr", "3a", 0, 0, 0], ["Sr", "3a", 0, 0, 0.1923], ["Au", "3a", 0, 0, 0.4302], ["P", "3a", 0, 0, 0.5953]], "relaxed_in": "r²SCAN+rVV10", "starting_structure": "a calculated one from the Alexandria database"}, "values": {"electron_mass_mₑ": 0.42, "electron_masses_by_direction_mₑ": {"in the ab plane": 0.34, "along c": 0.8}, "electron_density_of_states_mass_mₑ": 0.94, "effective_density_of_conduction_states_at_300_K_per_cm3": 2.3e+19, "conduction_bottom_at": "zone-boundary point k = (0, 0.5, 1)", "distance_to_the_next_conduction_band_eV": 1.85, "hole_mass_mₑ": 5.2, "hole_masses_by_direction_mₑ": {"in the ab plane": 4.0, "along c": 12}, "hole_density_of_states_mass_mₑ": 9.5, "effective_density_of_valence_states_at_300_K_per_cm3": 7.3e+20, "valence_top_at": "Γ", "distance_to_the_next_valence_band_eV": 0.0}, "ground_state": {"method": "r²SCAN+rVV10", "program": "dft", "energy_above_hull_meV_per_atom": 128, "magnetic_order": "none"}, "notes_on_the_results": {"notes": ["Two bands meet at the valence top, to within 5 meV.", "The remaining notes are on the crystal's structure and ground state.", "Another structure of this formula, one from Alexandria in space group P2_1/m, lies 91 meV per atom below the crystal.", "At its size, the gap in r²SCAN+rVV10 is typically 20 to 40% too narrow, by our tests, and can be under half the real one."]}, "run_times": {"this_property": ["r²SCAN+rVV10 single point with band energies, 4 runs (4 atoms, 196 k-points): from 5 s (bands at 58 k-points) to 8 s (bands at 255 k-points) on 4 vCPUs (AMD EPYC), summing to 27 s.", "r²SCAN+rVV10 single point with band energies, 2 runs (4 atoms, 196 k-points, bands at 320 k-points): 11 to 14 s each on 16 vCPUs (Intel Xeon).", "BoltzTraP2, band interpolation and Boltzmann transport (4 atoms, 4 bands, 735 irreducible k-points): 36 s on 4 vCPUs (AMD EPYC).", "Together these used 11 vCPU-minutes."]}}